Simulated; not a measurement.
{"formula": "NbFeIrAl", "space_group": "F-43m", "property": "orbital make-up of the electronic states", "method": {"name": "r²SCAN, with Löwdin's projections of the states", "program": "our DFT code", "known_error": "In our tests on 61 crystals, our DFT code and VASP agreed within 0.05 eV on a centre and 1 point on a share nine times in ten, but another choice of orbitals often changes a share by 10 to 60% of itself, and typically moves a centre by 0.1 eV, or by 0.3 for an early metal's d and 0.7 for a metal's p."}, "notes": ["Our DFT code projects the states on free atoms' orbitals, made orthogonal by Löwdin's method, and our own script averages over energy, so counts and shares are approximate.", "A shell's centre is the mean energy of the middle 80% of its filled states, over all its element's atoms, and its marks are the means around their 10% and 90% points. Its count includes its share of the bonds, so a formally empty shell has one too.", "Energies are from the Fermi level, and states are counted down to −12 eV, or −17 for Nb 4d and Al 3p. A shell may have gaps between its marks, so its centre is a mean and needn't be a level. Weight in a distant band can pull a mark far out, and the centre too.", "Densities of states are of both spins, and are converged to about 5%, except beside narrow peaks and in dips. Those at the Fermi level are averaged over about 0.1 eV, so beside a steep edge they take in its tail.", "The rest of the states lies in shells that aren't named, such as most elements' outer s, or in no orbital, as between the atoms. Most metals' empty p shells aren't projected on, so their neighbours' counts and shares take in part of that weight.", "These states are calculated without spin–orbit coupling, which would split Ir 5d.", "The remaining notes are on the crystal's structure and ground state.", "r²SCAN puts the magnetic metals Cr, Fe and Co too low in energy beside many of their compounds, so one that has been made can seem unstable, most of all where that element is among its competing phases.", "r²SCAN can give a metal moments that are too large, or that the real one lacks, and can choose the wrong order."], "caution": "The crystal's structure or ground state is in some doubt; see the notes after the results.", "values": {"filled_shells": {"Nb 4d": {"electrons_per_atom": 4.2, "centre_eV": -3.39, "lower_mark_eV": -6.1, "upper_mark_eV": -1.0}, "Fe 3d": {"electrons_per_atom": 6.9, "centre_eV": -1.94, "lower_mark_eV": -4.1, "upper_mark_eV": -0.5}, "Ir 5d": {"electrons_per_atom": 8.0, "centre_eV": -3.84, "lower_mark_eV": -5.6, "upper_mark_eV": -1.6}, "Al 3p": {"electrons_per_atom": 2.4, "centre_eV": -3.93, "lower_mark_eV": -6.5, "upper_mark_eV": -1.2}}, "states_at_the_fermi_level_per_eV_per_atom": 0.3, "mean_states_per_eV_per_atom_in_ranges_from_the_fermi_level": {"−1.5 to 0 eV": 0.77, "−0.3 to 0 eV": 0.47, "0 to 0.3 eV": 0.32, "0 to 1.5 eV": 0.5}, "shares_at_the_fermi_level_percent": {"Fe 3d": 37, "Nb 4d": 24, "Ir 5d": 20, "Al 3p": 12, "the rest": 8}, "states_at_the_fermi_level_per_eV_per_atom_of_its_element": {"Nb 4d": 0.29, "Fe 3d": 0.45, "Ir 5d": 0.23, "Al 3p": 0.14}}, "structure": {"cell": {"a": 6.127}, "sites": [["Nb", "4a", 0, 0, 0], ["Fe", "4c", 0.25, 0.25, 0.25], ["Ir", "4d", 0.75, 0.75, 0.75], ["Al", "4b", 0.5, 0.5, 0.5]], "relaxed_in": "r²SCAN", "starting_structure": "a calculated one from the Open Quantum Materials Database"}, "ground_state": {"method": "r²SCAN", "program": "our DFT code", "energy_above_hull_meV_per_atom": 18, "magnetic_order": "antiferromagnetic"}, "notes_on_the_results": {"notes": ["Within 1.5 eV of the Fermi level the density of states, per eV and atom and averaged over about 0.1 eV, is highest (1.14) at −0.95 eV. It stays above half of that from −1.28 to −0.23 eV. Within 1.5 eV of the Fermi level it is lowest (0.28) at +0.05 eV.", "The remaining notes are on the crystal's structure and ground state.", "In its magnetic order, a distortion strains the crystal by up to 0.8%, which is averaged out in the structure that is given."]}, "run_times": {"this_property": ["Our DFT code, r²SCAN single point with density of states (8 atoms, 384 k-points, 2,475-point k-mesh for the density of states, spin-polarised): 27 s on 16 vCPUs (Intel Xeon)."]}}